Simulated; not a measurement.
{"formula": "Mn7SiO12", "space_group": "I4_1/acd", "property": "relaxed structure and ground state", "method": {"name": "rev-vdW-DF2", "program": "VASP 6.6.1", "in_general": "The crystal is relaxed with density functional theory in VASP, a plane-wave PAW code, using rev-vdW-DF2, a nonlocal van der Waals functional, with spin. DFT starts from a learned potential's guess (PET-MAD or PET-OMat) where that lies near the starting structure, and from the starting structure too where the guess goes far. A few collinear magnetic orders are tried wherever a moment survives, and the relaxation keeps the starting symmetry unless such an order lowers it. All this is at 0 K, for perfectly ordered crystals, without zero-point energy, spin–orbit coupling or a Hubbard U. VASP gives the energies, forces and stresses, and our own optimiser moves the atoms and the cell, with the stress corrected for the finite cutoff.", "caveats": ["This functional's exchange is a GGA's, which makes a magnetic insulator's gap far too narrow, or closes it. In our test rev-vdW-DF2 gave NiCl₂ 1.0 eV, where HSE06 gave 4.2."]}, "notes": ["This functional's exchange is a GGA's, which makes a magnetic insulator's gap far too narrow, or closes it. In our test rev-vdW-DF2 gave NiCl₂ 1.0 eV, where HSE06 gave 4.2."], "structure": {"origin_choice": 2, "cell": {"a": 9.465, "c": 18.621}, "sites": [["Mn", "8b", 0, 0.25, 0.125], ["Mn", "16c", 0, 0, 0], ["Mn", "16e", 0.036, 0, 0.25], ["Mn", "16f", 0.2308, 0.4808, 0.125], ["Si", "8a", 0, 0.25, 0.375], ["O", "32g", 0.0738, 0.1303, 0.9258], ["O", "32g", 0.0967, 0.1025, 0.6934], ["O", "32g", 0.1475, 0.0681, 0.0563]], "relaxed_in": "rev-vdW-DF2", "starting_structure": "a measured one from the Crystallography Open Database", "before_relaxation": {"space_group": "I4_1/acd", "origin_choice": 2, "cell": {"a": 9.427, "c": 18.695}, "sites": [["Mn", "8b", 0, 0.25, 0.125], ["Mn", "16c", 0, 0, 0], ["Mn", "16e", 0.0337, 0, 0.25], ["Mn", "16f", 0.2326, 0.4826, 0.125], ["Si", "8a", 0, 0.25, 0.375], ["O", "32g", 0.078, 0.134, 0.9254], ["O", "32g", 0.105, 0.1003, 0.6961], ["O", "32g", 0.1452, 0.0734, 0.0568]]}}, "values": {"volume_Å3_per_atom": 10.43, "density_g_per_cm3": 4.81, "formation_energy_eV_per_atom": -1.936, "band_gap_eV": 0.15, "least_direct_gap_eV": 0.16, "magnetic_order": "antiferromagnetic", "net_spin_moment_μB_per_formula_unit": 0.0, "largest_atomic_spin_moment_μB": 3.85}, "measured": ["Measured at an unlisted temperature: a = 9.427 Å and c = 18.695 Å (Miletich et al., Physics and Chemistry of Minerals, 1998; COD 9006542). The relaxed volume is 0.4% larger. In the measured cell, the relaxed fractional coordinates put every atom within 0.10 Å of its measured place."], "notes_on_the_results": {"notes": ["Relaxed Mn₇SiO₁₂: space group I4_1/acd, 80 atoms in the primitive cell, 10.43 Å³ per atom, 4.81 g/cm³", "Neighbours: Mn1 has 8 O (4 at 2.10 and 4 at 2.56 Å). Mn2 and Mn4 have 6 O (4 at 1.86 to 1.98 and 2 at 2.26 to 2.27 Å) [MnO₆ octahedron, uneven bonds, angles 81 to 101°]. Mn3 has 6 O (2 at 1.91, 2 at 1.99 and 2 at 2.31 Å). Si has 4 O at 1.63 Å [SiO₄ tetrahedron]. O1 has 1 Si at 1.63 Å and 3 Mn (1 at 1.98, 1 at 2.26 and 1 at 2.31 Å). O2 has 4 Mn at 1.91 to 2.27 Å. O3 has 4 Mn (3 at 1.86 to 1.99 and 1 at 2.56 Å). The shortest Mn–Mn distance is 3.09 Å and Mn–Si 3.32 Å.", "Formation energy: −1.936 eV per atom, from antiferromagnetic γ-Mn (space group I4/mmm, not its usual form), Si (space group Fd-3m) and O₂ molecules.", "Magnetism: antiferromagnetic, with no net moment. Spins are parallel out to 3.11 Å, and opposed in half of the Mn2–Mn4 pairs at 3.20 Å and in half of the Mn3–Mn4 pairs at 3.21 Å. The moments within atomic spheres, whose radii are about 0.4 of each atom's shortest bond and so grow with it, are Mn1 ±3.85; Mn2 ±3.05; Mn3 ±3.23 and ±3.04; Mn4 ±3.16; O1 ±0.09 and ±0.02; O2 0.00; O3 0.00 μB. A doubled cell would be over our limit of 80 atoms, so spins that are one cell apart were parallel in every start.", "This is the lowest state found from 11 collinear starts. On the structure relaxed from parallel spins, rougher runs with fewer k-points give the states these energies in meV per Mn, by the share of pairs that are opposed: this order (none of Mn1–Mn4 at 3.09 Å, none of Mn2–Mn3 at 3.11 Å, half of Mn2–Mn4 at 3.21 Å, half at 3.47 Å and none of Mn4–Mn4 at 4.69 Å), −23; none of Mn1–Mn4 at 3.09 Å, none of Mn2–Mn3 at 3.11 Å, half of Mn2–Mn4 at 3.21 Å, half at 3.47 Å and all of Mn4–Mn4 at 4.69 Å, −21; none of Mn1–Mn4 at 3.09 Å, all of Mn2–Mn3 at 3.11 Å, all of Mn2–Mn4 at 3.21 Å, all at 3.47 Å and none of Mn4–Mn4 at 4.69 Å, −18.3; all of Mn1–Mn4 at 3.09 Å, all of Mn2–Mn3 at 3.11 Å, all of Mn2–Mn4 at 3.21 Å, all at 3.47 Å and none of Mn4–Mn4 at 4.69 Å, −8.2; parallel, 0. With each relaxed and with the full k-points, this state lies 31 meV per Mn below parallel spins. The list leaves out further states, from −12.3 up.", "This order shifts atoms by up to 0.07 Å, which is averaged out in the structure above. Before that averaging, half of Mn1 has 8 O (4 at 2.10, 2 at 2.48 and 2 at 2.64 Å) and half has 8 O (4 at 2.09 to 2.10 and 4 at 2.55 to 2.58 Å); half of Mn2 has 6 O (4 at 1.85 to 1.98 and 2 at 2.26 to 2.27 Å) and half has 6 O (4 at 1.85 to 1.98 and 2 at 2.26 to 2.29 Å); half of Mn3 has 6 O (4 at 1.89 to 1.99 and 2 at 2.31 Å) and half has 6 O (4 at 1.92 to 1.99 and 2 at 2.30 to 2.31 Å).", "Band gap (rev-vdW-DF2): 0.15 eV, indirect, from the zone-boundary point k = (0.5, 0.5, 0) to a point near k = (0.3, 0.3, 0). At their nearest, the two edges' k-points lie 0.19 Å⁻¹ apart. The least direct gap is 0.16 eV, at a point near k = (0.33, 0.33, 0.17). Here k is in the reciprocal axes of the conventional cell."]}, "run_times": {"this_calculation": ["The learned potential PET-OMat, first guess at the structure, which DFT may not use (80 atoms): 14 s on 4 vCPUs (AMD EPYC).", "VASP, rev-vdW-DF2 single point, 17 runs (80 atoms, spin-polarised): from 15 min (16 k-points, light settings) to 80 min (4×4×4 k-mesh) on 32 vCPUs, summing to 10 h.", "The learned potential PET-OMat, finite-difference Hessian to precondition DFT's relaxation, 3 runs (80 atoms): 16 to 31 s each on 4 vCPUs (AMD EPYC), summing to 66 s.", "VASP, rev-vdW-DF2 relaxation, 3 runs (80 atoms, spin-polarised): from 93 min (16 k-points, 4 steps) to 3.0 h (16 k-points, 5 steps) on 32 vCPUs (AMD EPYC), summing to 7.2 h.", "VASP, rev-vdW-DF2 single point with band energies (80 atoms, 32 k-points, bands at 82 k-points, spin-polarised): 8.0 h on 32 vCPUs (AMD EPYC).", "Together these used 805 vCPU-hours."]}}